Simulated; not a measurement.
{"formula": "VCoRh2", "space_group": "P4/mmm", "property": "Bader charges", "method": {"name": "r²SCAN, with Bader's analysis of the density", "program": "our DFT code", "known_error": "In our tests on over 100 crystals, our DFT code's and VASP's mean charges of an element differed by 0.01 e in the median, and by about 0.3 e at most, in perchlorates, where our DFT code's match a calculation with all the electrons."}, "notes": ["A Bader charge is not an oxidation state: in a salt it's usually smaller, and in an alloy it also counts how the atoms share the space.", "Our own script averages the atoms' charges, and gives any maximum of the density on a bond between two like atoms of a non-metal or metalloid to those atoms.", "Electrons between the atoms, as in an electride, count as an atom's unless the density has a maximum there.", "The remaining notes are on the crystal's structure and ground state.", "r²SCAN puts the magnetic metals Cr, Fe and Co too low in energy beside many of their compounds, so one that has been made can seem unstable, most of all where that element is among its competing phases.", "r²SCAN can give a metal moments that are too large, or that the real one lacks, and can choose the wrong order."], "structure": {"cell": {"a": 3.803, "c": 3.577}, "sites": [["V", "1a", 0, 0, 0], ["Co", "1c", 0.5, 0.5, 0], ["Rh", "2e", 0, 0.5, 0.5]], "relaxed_in": "r²SCAN", "starting_structure": "a calculated one from the Alexandria database"}, "values": {"mean_charges_e": {"V": 1.23, "Co": 0.14, "Rh": -0.68}, "mean_basin_volumes_Å3": {"V": 9.2, "Co": 11.1, "Rh": 15.7}}, "ground_state": {"method": "r²SCAN", "program": "our DFT code", "energy_above_hull_meV_per_atom": 27, "magnetic_order": "ferrimagnetic"}, "run_times": {"this_property": ["Our DFT code, r²SCAN single point with Bader charges (4 atoms, 4,312 k-points, spin-polarised): 2.7 min on 4 vCPUs (AMD EPYC)."]}}